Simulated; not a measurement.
{"formula": "Cr2GaC", "space_group": "P6_3/mmc", "property": "vacancy", "of": {"defect": "C vacancy", "charge": 0}, "method": {"name": "r²SCAN supercell, relaxed in a fixed cell", "program": "dft", "known_error": "In 25 pure metals the vacancy's energy was 0.3 eV from the measured one on average and up to 1.1 eV off; no alloy or metallic compound was checked, and of magnetic compounds only two oxides, whose O vacancies were 0.3 and 0.9 eV too high."}, "notes": ["It is in an antiferromagnetic supercell of 96 atoms that repeats every 10.3 Å.", "In the compound the chemical potential of C is at most its element's, and wherever it is lower, the vacancy costs less by as much.", "The remaining notes are on the crystal's structure and ground state.", "r²SCAN can give a metal moments that are too large, or that the real one lacks, and can choose the wrong order."], "values": {"formation_energy_with_its_atom_put_in_its_element_eV": 1.69, "the_same_with_no_atom_moved_eV": 1.72, "element_as": "graphite (space group P6_3/mmc)", "change_of_net_moment_muB": 0.0}, "structure": {"cell": {"a": 2.963, "c": 12.474}, "sites": [["Cr", "4f", "1/3", "2/3", 0.5834], ["Ga", "2c", "1/3", "2/3", 0.25], ["C", "2a", 0, 0, 0]], "relaxed_in": "r²SCAN", "starting_structure": "a calculated one from the Materials Project"}, "ground_state": {"method": "r²SCAN", "program": "dft", "energy_above_hull_meV_per_atom": 0, "magnetic_order": "antiferromagnetic"}, "notes_on_the_results": {"notes": ["Relaxing moves the nearest atoms: 6 Cr by under 0.01 Å on average.", "A learned potential (PET-OMat) gave DFT its first guess, and found no other low minimum by pushing the atoms around this vacancy."]}, "run_times": {"this_property": ["The learned potential PET-OMat, relaxations of a supercell with a vacancy (95 atoms, 1 defect position): 41 s on 16 vCPUs (AMD EPYC).", "r²SCAN relaxation in a fixed cell, 2 runs (3×3×3 k-mesh, spin-polarised): 25 min (96 atoms, 4 steps) and 48 min (95 atoms, 5 steps) on 16 vCPUs (AMD EPYC).", "r²SCAN single point, 2 runs (spin-polarised): 19 s (8 atoms, 2,160 k-points) and 6.4 min (95 atoms, 3×3×3 k-mesh) on 16 vCPUs (AMD EPYC).", "r²SCAN single point (8 atoms, 324 k-points, spin-polarised): 34 s on 4 vCPUs (AMD EPYC).", "r²SCAN single point (95 atoms, 180 k-points, spin-polarised): 15 min on 32 vCPUs (AMD EPYC).", "Together these used 29 vCPU-hours.", "Its runs, timed or not, include those on the perfect crystal, but not any shared ones behind its element's energy."]}}